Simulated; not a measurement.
{"formula": "Ga2AlN3", "space_group": "Imm2", "property": "point defect", "of": {"defect": "Si on Ga's site"}, "method": {"name": "DD-RSH-CAM supercell at one k-point, with the atoms held where r²SCAN left them after a search in PBEsol, and corrected for its size", "program": "VASP 6.6.1, with our DFT code for the band gap and the permittivities, and pydefect 0.10.1 for the correction", "known_error": "Seventeen donors' levels were 0.19 eV from measured ones on average, but the six deeper than 0.1 eV were 0.4 off and the worst 1.7."}, "notes": ["Charges from +1 to −1 were calculated, in a supercell of 72 atoms whose images lie 9.5 Å apart. There, at one mean-value k-point, away from Γ, VASP relaxed eleven defect structures with PBEsol, and then, with r²SCAN, the best at each charge that the defect held. A relaxation stops, often at its first step in the second functional, once it is predicted to gain under 4 meV more in the first or 8 meV in the second, and that gain is counted. One that runs out of steps may have up to 50 meV left. The size correction (after Kumagai and Oba) uses a static permittivity of 9.2.", "Only the nearest neighbours are listed, so longer bonds may be left out.", "A shallow level's depth isn't the hybrid's own, since the model takes its mass and permittivity from the study in r²SCAN.", "The remaining notes are on the crystal's structure and ground state.", "The gap in r²SCAN is typically 20 to 30% too narrow, by our tests."], "caution": "Some of these results are doubtful; see the notes after them.", "structure": {"cell": {"a": 3.151, "b": 9.453, "c": 4.451}, "sites": [["Ga", "4d", 0, 0.3341, 0], ["Al", "2a", 0, 0, 0.0011], ["N", "2b", 0, 0.5, 0.7377], ["N", "4d", 0, 0.1627, 0.7565]], "relaxed_in": "r²SCAN", "starting_structure": "a calculated one from the Alexandria database"}, "values": {"host_band_gap_eV": 4.32, "stable_charges": [1, 0], "transition_levels": [{"charges": "+1/0", "above_valence_band_eV": 4.29, "below_conduction_band_eV": 0.04, "kind": "shallow donor"}]}, "ground_state": {"method": "r²SCAN", "program": "our DFT code", "energy_above_hull_meV_per_atom": 13, "magnetic_order": "none"}, "notes_on_the_results": {"notes": ["VASP then ran DD-RSH-CAM on two of the defect's structures and on the perfect cell, with the atoms held. Those are the states that were stable in r²SCAN or might become so, and the hybrid hasn't tested any other charge. The valence-band top is the perfect cell's highest level, moved by r²SCAN's step from its k-point to the true top, and the gap of 4.3 eV is DD-RSH-CAM's by our DFT code. DD-RSH-CAM's share of exact exchange falls from 100% at short range to 20% at long range, which is the inverse of the crystal's electronic permittivity, and is half way between at 0.3 Å.", "As the Fermi level rises through the gap, the defect's charge goes from +1 to 0. (+1/0) is shallow: no deeper state of its electron was found, and a hydrogen-like model with a calculated band mass of 0.23 free-electron masses binds it by roughly 0.038 eV. No negative state was found to be stable in the gap.", "Counting from the valence-band top, the study from r²SCAN's energies, in HSE06's gap of 3.8 eV, has (+1/0) shallow, about 0.038 eV from the conduction-band bottom by a hydrogen-like model.", "At a charge of +1, it has 4 N at 1.78 Å, where Ga had 4 N at 1.95 Å.", "In DD-RSH-CAM some of the charge is in a band at a charge of 0, so that state is left out.", "These further numbers aren't settled. A state at a charge of 0 isn't counted, since some of the charge is in a band. If it is counted, then by DD-RSH-CAM's own states, at +1 and 0, (+1/0) lies 0.73 eV inside the conduction band. The energy of so spread an electron depends on the cell. At its one k-point, the perfect crystal's lowest empty level lies 1.37 eV above the conduction-band bottom, and the electron gains up to 0.39 eV by exchange with itself."]}, "run_times": {"this_property": ["Our DFT code, r²SCAN DFPT permittivity and Born charges with their ground state (6 atoms, 240 k-points, further k-points of its own for the field's response): 14 s on 4 vCPUs (Intel Xeon 6975P-C).", "Our DFT code, RPA@r²SCAN dielectric matrix at one q-point with its ground state (6 atoms, 9 k-points, 595 empty bands, 150 eV screening cutoff): 7 s on 4 vCPUs (AMD EPYC).", "Our DFT code, DD-RSH-CAM single point (6 atoms, 135 k-points): 11 s on 16 vCPUs (Intel Xeon).", "Our DFT code, r²SCAN single point (6 atoms, 135 k-points): 6 s on 4 vCPUs (Intel Xeon Platinum 8488C).", "Our DFT code, HSE06 single point (6 atoms, 135 k-points): 12 s on 16 vCPUs (AMD EPYC).", "Our DFT code, r²SCAN single point with band energies (6 atoms, 243 k-points, bands at 4 k-points): 9 s on 4 vCPUs (Intel Xeon Platinum 8175M).", "Our DFT code, r²SCAN DFPT Γ-point phonons, permittivity and Born charges with their ground state (6 atoms, 240 k-points, further k-points of its own for the field's response): 40 s on 4 vCPUs (Intel Xeon 6975P-C).", "pydefect, finite-size charge corrections, 11 runs: 2 to 3 s each on 4 vCPUs, summing to 24 s.", "Its runs, timed or not, include those on the perfect crystal, and the semilocal search for the defect's structures."]}}